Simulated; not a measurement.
{"formula": "Ga3Al2P3S3", "space_group": "Pmm2", "property": "point defect", "of": {"defect": "Ga on Al's site"}, "method": {"name": "HSE06 supercell at one k-point, with the atoms held where r²SCAN left them after a search in PBEsol, and corrected for its size", "program": "VASP 6.6.1, with our DFT code for the band gap and the permittivities, and pydefect 0.10.1 for the correction", "known_error": "This sort of defect wasn't checked systematically, but donors' levels deeper than 0.1 eV were 0.3 eV from measured ones on average, and anion vacancies' 0.5 eV; it binds localised holes less deeply than our study in r²SCAN, by up to 2 eV in the widest gaps."}, "notes": ["Charges from +2 to −2 were calculated, in a supercell of 66 atoms whose images lie 10.8 Å apart. There, at one mean-value k-point, away from Γ, VASP relaxed 19 defect structures with PBEsol, and then, with r²SCAN, the best at each charge that the defect held. A relaxation stops, often at its first step in the second functional, once it is predicted to gain under 4 meV more in the first or 8 meV in the second, and that gain is counted. One that runs out of steps may have up to 50 meV left. The size correction (after Kumagai and Oba) uses a static permittivity of 8.6 to 10.1 by axis.", "An electron that might trap itself beside it wasn't sought. Only the nearest neighbours are listed, so longer bonds may be left out.", "The remaining notes are on the crystal's structure and ground state.", "The gap in r²SCAN is typically 20 to 30% too narrow, by our tests."], "caution": "Some of these results are doubtful; see the notes after them.", "structure": {"cell": {"a": 3.784, "b": 11.364, "c": 5.423}, "sites": [["Ga", "1a", 0, 0, 0], ["Ga", "2h", 0.5, 0.1678, 0.492], ["Al", "2g", 0, 0.344, 0.9824], ["P", "1c", 0.5, 0, 0.7445], ["P", "2g", 0, 0.1737, 0.2393], ["S", "1b", 0, 0.5, 0.2175], ["S", "2h", 0.5, 0.3362, 0.7348]], "relaxed_in": "r²SCAN", "starting_structure": "a calculated one, made by putting other elements into a structure from the Materials Project or the Crystallography Open Database and relaxing it with the learned potential PET-OMat"}, "values": {"host_band_gap_eV": 2.67, "stable_charges": [0], "transition_levels": []}, "ground_state": {"method": "r²SCAN", "program": "our DFT code", "energy_above_hull_meV_per_atom": 37, "magnetic_order": "none"}, "notes_on_the_results": {"notes": ["VASP then ran HSE06 on two of the defect's structures and on the perfect cell, with the atoms held. Those are the states that were stable in r²SCAN or might become so, and the hybrid hasn't tested any other charge. The valence-band top is the perfect cell's highest level, moved by r²SCAN's step from its k-point to the true top, and the gap of 2.7 eV is HSE06's by our DFT code.", "The defect is neutral at every Fermi level, with no level found in the gap. No positive state was found to be stable in the gap (though the crossing (+1/0) lies only 0.08 eV inside the valence band). No negative state was found to be stable in the gap.", "Counting from the valence-band top, the study from r²SCAN's energies, in the same gap, has (+1/0) at 0.19 eV. That study's energy at a charge of +1 isn't plain r²SCAN's, whose self-interaction tends to spread a carrier. The trapped hole's energy is taken from its orbital, as calculated in the same structure without that carrier.", "At a charge of 0, it has 3 S at 2.22 to 2.37 Å and 1 P at 2.37 Å, where Al had 3 S at 2.18 to 2.32 Å and 1 P at 2.39 Å.", "HSE06 often makes so wide a gap too narrow, by a few tenths of an eV or, in the widest, by over 2 eV, so levels may lie further from one edge or both than is given, and one just inside the true gap may be missed."]}, "run_times": {"this_property": ["Our DFT code, r²SCAN single point (11 atoms, 40 k-points): 10 s on 4 vCPUs (Intel Xeon).", "Our DFT code, HSE06 single point with band energies (11 atoms, 36 k-points, bands at 4 k-points): 73 s on 16 vCPUs (Intel Xeon).", "Our DFT code, r²SCAN single point with band energies (11 atoms, 96 k-points, bands at 4 k-points): 18 s on 4 vCPUs (Intel Xeon).", "Our DFT code, r²SCAN DFPT Γ-point phonons, permittivity and Born charges with their ground state (11 atoms, 64 k-points, further k-points of its own for the field's response): 59 s on 16 vCPUs (Intel Xeon).", "pydefect, finite-size charge corrections, 22 runs: 2 to 7 s each on 4 vCPUs (AMD EPYC), summing to 71 s.", "Its runs, timed or not, include those on the perfect crystal, and the semilocal search for the defect's structures."]}}